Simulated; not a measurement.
{"formula": "PbSn3Te4", "space_group": "Cmmm", "property": "Seebeck coefficient against doping and temperature", "of": {"carriers": "electrons"}, "method": {"name": "Boltzmann equation at a constant relaxation time, on HSE06's bands with spin–orbit coupling, as our own script fitted them to its levels and r²SCAN's", "program": "The DFT code and BoltzTraP2 26.3.1", "known_error": "In our tests on five undoped semimetals at 300 K, it had the wrong sign in two, and missed the measured coefficients by 8 to 79 μV/K, while it gave another, Fe₂VAl, a false gap of about 1 eV. In later tests with the DFT code on ScAs and WSi₂, whose bands overlap by over 1 eV, it had the right signs, and missed their small coefficients by up to 7 μV/K. In our tests on 16 doped crystals with gaps under 1 eV in r²SCAN, it missed 66 measured coefficients by 20 μV/K in the median, and nine in ten by under 70."}, "notes": ["BoltzTraP2 interpolated the bands from 562 k-points that symmetry leaves distinct, and misses further points near the edges by about 4 meV.", "The undoped values hang on the gap, and the coefficient above all on the assumption that electrons and holes have the same relaxation time.", "Each mass is that of one parabolic band with as many electrons and the same conductivity or Seebeck coefficient. Those are of the electrons alone, and count the undoped crystal's own among them.", "The values without an axis are for grains of all orientations side by side.", "While one sign of carrier conducts, the coefficient depends on how the relaxation time changes with energy, and not on its length. The second set of values has scattering in proportion to the density of states, which in doped crystals missed measurements by more, nearly always falling short, and sometimes had the wrong sign.", "Doping only moves the Fermi level in the static crystal's bands, which is crude at 10²¹ per cm³. Phonon drag and polarons are left out, and whether the crystal can be so doped or so heated isn't calculated.", "The remaining notes are on the crystal's structure and ground state.", "Without spin–orbit coupling, the gap in r²SCAN+rVV10 of a compound of Pb, Bi or Po can be far wider than the real one, as it is in PbTe and Bi₂Te₃.", "With spin–orbit coupling a gap in r²SCAN+rVV10 is usually too narrow, so it needn't be nearer the real one than the gap without."], "caution": "Some of these results are doubtful; see the notes after them.", "structure": {"cell": {"a": 9.016, "b": 12.749, "c": 4.507}, "sites": [["Pb", "2a", 0, 0, 0], ["Sn", "2b", 0.5, 0, 0], ["Sn", "4f", 0.25, 0.25, 0.5], ["Te", "4h", 0.2554, 0, 0.5], ["Te", "4i", 0, 0.2526, 0]], "relaxed_in": "r²SCAN+rVV10", "starting_structure": "a calculated one from the Alexandria database"}, "values": {"net_doping_per_cm3": [1e+18, 1e+19, 1e+20, 1e+21], "seebeck_coefficient_microvolt_per_K": {"300 K": [-47, -98, -70, null], "600 K": [22, -110, -136, -81], "900 K": [53, -20, -185, -115]}, "seebeck_coefficient_with_scattering_by_density_of_states_microvolt_per_K": {"300 K": [3, -39, 1, null], "600 K": [48, 0, -3, -7], "900 K": [41, 33, -5, -14]}, "seebeck_coefficient_by_axis_microvolt_per_K": {"a": {"300 K": [-55, -98, -69, null], "600 K": [19, -111, -133, -80], "900 K": [50, -21, -182, -114]}, "b": {"300 K": [-41, -95, -74, null], "600 K": [26, -108, -141, -82], "900 K": [58, -16, -190, -117]}, "c": {"300 K": [-46, -99, -69, null], "600 K": [22, -111, -134, -80], "900 K": [52, -20, -183, -114]}}, "conductivity_over_relaxation_time_1e18_per_ohm_m_s": {"300 K": [0.78, 2.6, 14, null], "600 K": [2.3, 2.8, 14, 110], "900 K": [5.3, 5.3, 14, 100]}, "conductivity_over_relaxation_time_by_axis_1e18_per_ohm_m_s": {"a": {"300 K": [0.84, 2.9, 15, null], "600 K": [2.5, 3.1, 15, 110], "900 K": [5.7, 5.7, 15, 110]}, "b": {"300 K": [0.7, 2.2, 12, null], "600 K": [2.0, 2.4, 12, 97], "900 K": [4.7, 4.7, 12, 95]}, "c": {"300 K": [0.81, 2.7, 15, null], "600 K": [2.4, 2.9, 15, 110], "900 K": [5.5, 5.5, 14, 110]}}, "undoped_seebeck_coefficient_microvolt_per_K": {"300 K": 32, "600 K": 41, "900 K": 61}, "undoped_seebeck_coefficient_with_scattering_by_density_of_states_microvolt_per_K": {"300 K": 66, "600 K": 53, "900 K": 42}, "undoped_seebeck_coefficient_by_axis_microvolt_per_K": {"a": {"300 K": 26, "600 K": 38, "900 K": 58}, "b": {"300 K": 37, "600 K": 45, "900 K": 66}, "c": {"300 K": 34, "600 K": 41, "900 K": 60}}, "undoped_conductivity_over_relaxation_time_1e18_per_ohm_m_s": {"300 K": 0.77, "600 K": 2.4, "900 K": 5.3}, "undoped_conductivity_over_relaxation_time_by_axis_1e18_per_ohm_m_s": {"a": {"300 K": 0.81, "600 K": 2.5, "900 K": 5.7}, "b": {"300 K": 0.69, "600 K": 2.1, "900 K": 4.7}, "c": {"300 K": 0.79, "600 K": 2.5, "900 K": 5.6}}, "undoped_carriers_of_each_sign_per_cm3": {"300 K": 9.9e+17, "600 K": 4.3e+18, "900 K": 1.3e+19}, "fermi_level_above_the_conduction_band_bottom_eV": {"300 K": [-0.01, 0.06, 0.23, null], "600 K": [-0.03, 0.03, 0.2, 0.5], "900 K": [-0.03, 0.0, 0.16, 0.47]}, "conductivity_mass_in_electron_masses": {"300 K": [0.09, 0.11, 0.2, null], "600 K": [0.13, 0.14, 0.2, 0.27], "900 K": [0.18, 0.18, 0.21, 0.27]}, "seebeck_mass_in_electron_masses": {"300 K": [0.18, 0.17, 0.52, null], "600 K": [0.25, 0.27, 0.58, 1.4], "900 K": [0.45, 0.47, 0.7, 1.4]}, "highest_power_factor_over_relaxation_time_1e10_W_per_m_K2_s": {"300 K": 16, "600 K": 69, "900 K": 140}, "doping_at_that_power_factor_per_cm3": {"300 K": 9e+20, "600 K": 1e+21, "900 K": 1e+21}, "seebeck_coefficient_at_that_power_factor_microvolt_per_K": {"300 K": -40, "600 K": -81, "900 K": -115}, "with_a_coefficient_of_at_least_100_microvolt_per_K": {"highest_power_factor_over_relaxation_time_1e10_W_per_m_K2_s": {"300 K": 2.4, "600 K": 48}, "doping_at_that_power_factor_per_cm3": {"300 K": 9e+18, "600 K": 4e+20}, "seebeck_coefficient_at_that_power_factor_microvolt_per_K": {"300 K": -100, "600 K": -100}}, "gap_of_these_bands_eV": 0.05}, "ground_state": {"method": "r²SCAN+rVV10", "program": "dft", "energy_above_hull_meV_per_atom": 5, "magnetic_order": "none"}, "notes_on_the_results": {"notes": ["The bands are r²SCAN's, corrected by a fit to HSE06's own levels at 50 k-points. Near the edges the fit misses a point that is left out of it by about 11 meV, on average.", "The bands have a gap of 0.05 eV, against a gap of 0.04 eV in r²SCAN with spin–orbit coupling. A narrow gap or an overlap can change much with the method, and these results with it.", "Within 0.3 eV of their bottom, the conduction bands have minima at a point near k = (0, 0.96, 0.49) (one valley) and at a point near k = (0.04, 0.04, 0) (one valley, 0.01 eV higher). Here k is in the reciprocal axes of the conventional cell. Valleys with a barrier of under 15 meV between them count as one.", "The undoped crystal's own electrons and holes change the coefficient by 10 μV/K or more up to 10¹⁸ per cm³ at 300 K, up to 10¹⁹ at 600 K and up to 10²⁰ at 900 K, and the second set's often at heavier doping and lower temperature too. Those values, of which some even have their sign reversed, hang on the gap, and on giving electrons and holes the same relaxation time.", "A null Seebeck coefficient at one doping is where the Fermi level would lie over 0.5 eV beyond the gap, which wasn't calculated.", "The highest power factor is sought among the dopings of 10¹⁷ to 10²¹ per cm³ that give the coefficient the carriers' own sign, and leave the Fermi level within 0.5 eV of the gap. At 300, 600 and 900 K it is still rising at one of those limits. At 300 and 600 K its coefficient is under 100 μV/K in size, so the carriers' own conduction of heat would leave a poor thermoelectric."]}, "run_times": {"this_property": ["r²SCAN single point, 2 runs (8 atoms): 5 s (32 k-points) and 10 s (128 k-points) on 4 vCPUs (AMD EPYC).", "r²SCAN single point with band energies (8 atoms, 96 k-points, bands at 102 k-points): 9 s on 16 vCPUs (AMD EPYC).", "r²SCAN single point with band energies, 2 runs (8 atoms, 96 k-points): 8 s (bands at 4 k-points) and 10 s (bands at 17 k-points) on 4 vCPUs (AMD EPYC).", "r²SCAN+SOC single point with band energies, 11 runs (8 atoms, 80 k-points): from 9 s (bands at 9 k-points) to 34 s (bands at 121 k-points) on 16 vCPUs, summing to 4.1 min.", "Gaussian-process model of a hybrid's correction to the bands, 4 runs: 2 to 3 s each on 4 vCPUs (Intel Xeon), summing to 9 s.", "HSE06+SOC single point with band energies, 3 runs (8 atoms, 16 k-points, light settings): from 1.9 min (bands at 12 k-points) to 3.7 min (bands at 18 k-points) on 16 vCPUs, summing to 7.8 min.", "BoltzTraP2, band interpolation and Boltzmann transport (8 atoms, 8 bands, 562 irreducible k-points): 11 s on 4 vCPUs (Intel Xeon).", "BoltzTraP2, band interpolation and search for valleys (8 atoms, 8 bands, 562 irreducible k-points): 9 s on 4 vCPUs (Intel Xeon).", "Together these used 3.3 vCPU-hours."]}}